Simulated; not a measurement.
{"formula": "CrCo2Zn", "space_group": "P4/mmm", "property": "electric field gradients and quadrupole couplings", "method": {"name": "r²SCAN", "program": "dft", "known_error": "In our tests on 74 crystals, none a known magnet or with a U, 83 quadrupole couplings lay typically 10% from the measured ones, but small ones can be far off, and in four salts with nearly degenerate d orbitals Fe's Mössbauer splittings were mostly 1.6 to 3 times too large."}, "notes": ["The gradients are for atoms at rest. Vzz is the tensor's principal value of largest size. A coupling is the size of eQVzz/h, for the isotope's tabulated quadrupole moment Q (Stone, IAEA, INDC(NDS)-0833, 2021).", "The gradients are those of the magnetic state, whose order, uneven filling of the orbitals or slight distortion can give a site a gradient or an asymmetry that the structure's symmetry forbids. Where it makes a site's atoms differ, the largest is given. An NQR line leaves out the hyperfine field of that order, which would split it.", "The remaining notes are on the crystal's structure and ground state.", "r²SCAN puts the magnetic metals Cr, Fe and Co too low in energy beside many of their compounds, so one that has been made can seem unstable, most of all where that element is among its competing phases.", "r²SCAN can give a metal moments that are too large, or that the real one lacks, and can choose the wrong order."], "caution": "Some of these results are doubtful; see the notes after them.", "structure": {"cell": {"a": 2.755, "c": 6.186}, "sites": [["Cr", "1a", 0, 0, 0], ["Co", "2h", 0.5, 0.5, 0.2397], ["Zn", "1b", 0, 0, 0.5]], "relaxed_in": "r²SCAN", "starting_structure": "a calculated one from the Alexandria database"}, "values": {"sites": {"Cr": {"Vzz_1e21_V_per_m2": -2.3, "asymmetry": 0.39, "isotope": "53Cr", "quadrupole_coupling_size_MHz": 8.36, "highest_NQR_line_MHz": 4.29}, "Co": {"Vzz_1e21_V_per_m2": -2.45, "asymmetry": 0.87, "Vzz_axis": "at right angles to c", "isotope": "59Co", "quadrupole_coupling_size_MHz": 24.9, "highest_NQR_line_MHz": 4.9}, "Zn": {"Vzz_1e21_V_per_m2": -0.96, "asymmetry": 0.14, "isotope": "67Zn", "quadrupole_coupling_size_MHz": 2.83, "highest_NQR_line_MHz": 0.845}}}, "ground_state": {"method": "r²SCAN", "program": "dft", "energy_above_hull_meV_per_atom": 163, "magnetic_order": "antiferromagnetic"}, "notes_on_the_results": {"notes": ["By Löwdin's projections, Co's d orbitals hold 7.85 electrons, and dxy + dx²−y² − (dxz + dyz)/2 − dz² is −0.06, with z along the axis of Vzz. These counts move charge from anions to cations, so they compare only between sites with like neighbours, and to about 0.03 electron. A positive imbalance makes Vzz more positive, but uneven p orbitals, which aren't counted, often outweigh it.", "At Cr and Zn, a coarser mesh of k-points may change the gradient by up to a quarter, or by 0.04 × 10²¹ V/m² where it is small.", "Where the asymmetry is near 1, Vzz's sign and axis say little.", "The remaining notes are on the crystal's structure and ground state.", "In its magnetic order, a distortion strains the crystal by up to 0.9%, which is averaged out in the structure that is given."]}, "run_times": {"this_property": ["r²SCAN single point with electric field gradients, 2 runs (8 atoms, spin-polarised): 45 s (2,016 k-points) and 64 s (4,050 k-points) on 16 vCPUs (AMD EPYC).", "r²SCAN single point (8 atoms, 972 k-points, spin-polarised): 31 s on 16 vCPUs (AMD EPYC).", "Together these used 37 vCPU-minutes."]}}